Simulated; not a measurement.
{"formula": "Ca2SnO4", "space_group": "Imma", "property": "point defect", "of": {"defect": "O vacancy", "site": ["O", "8h", 0, 0.0373, 0.2486]}, "method": {"name": "HSE06 supercell at one k-point, with the atoms held where r²SCAN left them after a search in PBEsol, and corrected for its size", "program": "VASP 6.6.1, with our DFT code for the band gap and the permittivities, and pydefect 0.10.1 for the correction", "known_error": "Seven anion vacancies' levels were 0.5 eV from measured ones on average."}, "notes": ["VASP then ran HSE06 on three of the defect's structures and on the perfect cell, with the atoms held. Those are the states that were stable in r²SCAN or might become so, and the hybrid hasn't tested any other charge. The valence-band top is the perfect cell's highest level, moved by r²SCAN's step from its k-point to the true top, and the gap of 3.7 eV is HSE06's by our DFT code. These values leave out spin–orbit coupling, which hardly changes the ground state's gap.", "Only the nearest neighbours are listed, so longer bonds may be left out.", "The remaining notes are on the crystal's structure and ground state.", "The gap in r²SCAN is typically 20 to 30% too narrow, by our tests."], "caution": "Some of these results are doubtful; see the notes after them.", "values": {"host_band_gap_eV": 3.74, "stable_charges": [2, 1, 0], "further_charges_may_be_stable": true, "transition_levels": [{"charges": "+2/+1", "above_valence_band_eV": 2.47, "below_conduction_band_eV": 1.26}, {"charges": "+1/0", "above_valence_band_eV": 2.66, "below_conduction_band_eV": 1.07}]}, "structure": {"cell": {"a": 6.474, "b": 6.645, "c": 9.523}, "sites": [["Ca", "4a", 0, 0, 0], ["Ca", "4e", 0, 0.25, 0.6114], ["Sn", "4c", 0.25, 0.25, 0.25], ["O", "8h", 0, 0.0373, 0.2486], ["O", "8i", 0.24, 0.25, 0.0364]], "relaxed_in": "r²SCAN", "starting_structure": "a guess, made by putting other elements into another crystal's structure, and relaxing or resizing it with learned potentials"}, "ground_state": {"method": "r²SCAN", "program": "our DFT code", "energy_above_hull_meV_per_atom": 77, "magnetic_order": "none"}, "notes_on_the_results": {"notes": ["Charges from +2 to 0 were calculated, in a supercell of 70 atoms whose images lie 9.5 Å apart. There, at one mean-value k-point, away from Γ, VASP relaxed eight defect structures with PBEsol, and then, with r²SCAN, the best at each charge that the defect held. A relaxation stops, often at its first step in the second functional, once it is predicted to gain under 4 meV more in the first or 8 meV in the second, and that gain is counted. One that runs out of steps may have up to 50 meV left. The size correction (after Kumagai and Oba) uses a static permittivity of 8.2 to 10.6 by axis. Of two sites it is on the one that is lowest at a charge of +2, by 0.12 eV in PBEsol. Its other charges were started only there, and on another site its levels may differ.", "As the Fermi level rises through the gap, the defect's charge goes from +2 to +1, then 0. (+2/+1) lies 2.47 eV above the valence-band top and 1.26 eV below the conduction-band bottom. (+1/0) lies 2.66 eV above the valence-band top and 1.07 eV below the conduction-band bottom. No negative state was found to be stable in the gap.", "Counting from the valence-band top, the study from r²SCAN's energies, in the same gap, has (+2/+1) at 2.28 eV; (+1/0) at 2.57 eV.", "At a charge of +2, one Ca atom nearby moves 1.1 Å away from the site, and then has 3 O at 2.17 to 2.24 Å. At a charge of +1, with one unpaired electron and 70% of the atoms' spin on two Sn and three O, one Ca atom nearby moves 1.1 Å away from the site, and then has 3 O at 2.17 to 2.24 Å. At a charge of 0, one Ca atom nearby moves 1.1 Å away from the site, and then has 3 O at 2.17 to 2.24 Å.", "No run was made at a negative charge, since the search stops where PBEsol shows no level of the defect's own for more electrons, so such a state isn't ruled out.", "The charge +1 is stable by only 0.09 eV, which is within this method's error, so it may not be stable at all. HSE06 often makes so wide a gap too narrow, by a few tenths of an eV or, in the widest, by over 2 eV, so levels may lie further from one edge or both than is given, and one just inside the true gap may be missed.", "The remaining notes are on the crystal's structure and ground state.", "The crystal lies 77 meV per atom above another structure of this formula, a measured one (COD 1529022) in space group Pbam."]}, "run_times": {"this_property": ["Our DFT code, r²SCAN single point (14 atoms, 48 k-points): 10 s on 4 vCPUs (AMD EPYC).", "Our DFT code, HSE06 single point with band energies (14 atoms, 48 k-points, bands at 2 k-points): 51 s on 16 vCPUs (AMD EPYC).", "Our DFT code, r²SCAN single point with band energies (14 atoms, 5×5×5 k-mesh, bands at 4 k-points): 15 s on 4 vCPUs (AMD EPYC).", "Our DFT code, r²SCAN DFPT Γ-point phonons, permittivity and Born charges with their ground state (14 atoms, 48 k-points, further k-points of its own for the field's response): 21 s on 16 vCPUs (AMD EPYC).", "pydefect, finite-size charge corrections, 9 runs: 2 to 3 s each on 4 vCPUs (AMD EPYC), summing to 20 s.", "Its runs, timed or not, include those on the perfect crystal, and the semilocal search for the defect's structures."]}}